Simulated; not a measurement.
{"formula": "Cs2KZrF6", "space_group": "R-3", "property": "effective masses", "method": {"name": "r²SCAN without spin–orbit coupling or phonons, as the bare bands' conductivity masses, averaged over each edge's carriers at 300 K", "program": "The DFT code and BoltzTraP2 26.3.1", "known_error": "We have no test on magnets or on bands as narrow as its holes', whose masses depend strongly on the functional, and whose real carriers often hop as small polarons."}, "notes": ["A carrier's mass is the harmonic mean over directions.", "The distance to the next band is the least at one k-point, among the states within 0.1 eV of the edge.", "The moments are held in their order, which a real crystal may have lost at 300 K. Another order, even of nearly the same energy, can halve or double a heavy mass.", "Values are capped at 50 mₑ. A heavier mass is only rough, and the interpolation's noise can make it far too light.", "The remaining notes are on the crystal's structure and ground state.", "r²SCAN can choose the wrong magnetic order, or give one to a crystal that really has none."], "caution": "The crystal's structure or ground state is in some doubt; see the notes after the results.", "structure": {"cell": {"a": 6.752, "c": 15.418}, "sites": [["Cs", "6c", 0, 0, 0.2515], ["K", "3a", 0, 0, 0], ["Zr", "3b", 0, 0, 0.5], ["F", "18f", 0.0219, 0.4721, 0.2346]], "relaxed_in": "r²SCAN", "starting_structure": "a calculated one from the Alexandria database"}, "values": {"electron_mass_mₑ": 1.7, "electron_masses_by_direction_mₑ": {"in the ab plane": 1.5, "along c": 2.1}, "electron_density_of_states_mass_mₑ": 1.2, "effective_density_of_conduction_states_at_300_K_per_cm3": 3.3e+19, "distance_to_the_next_conduction_band_of_its_spin_eV": 0.0, "hole_mass_mₑ": "over 50", "hole_masses_by_direction_mₑ": {"in the ab plane": 37, "along c": "over 50"}, "hole_density_of_states_mass_mₑ": 22, "effective_density_of_valence_states_at_300_K_per_cm3": 2.5e+21, "distance_to_the_next_valence_band_of_its_spin_eV": "over 3"}, "ground_state": {"method": "r²SCAN", "program": "dft", "energy_above_hull_meV_per_atom": 42, "magnetic_order": "antiferromagnetic"}, "notes_on_the_results": {"notes": ["Holes: 36.8 mₑ in the ab plane and 260 along c, with a harmonic mean of 51. Their density-of-states mass, with all bands and valleys, is 21.8 mₑ. At the edge's own wavevector, the next band of its spin lies 6.67 eV lower. Among the states within 0.1 eV of the edge, that vertical distance falls to about 6.59 eV.", "The magnetic cell is twice as large as the crystal's primitive cell. That folds the bands, so the next band can be the same one, brought from another wavevector.", "The remaining notes are on the crystal's structure and ground state.", "Without a U, the gap in r²SCAN of a compound with moments on an open d shell can be several times too narrow."]}, "run_times": {"this_property": ["r²SCAN single point with band energies, 6 runs (20 atoms, 108 k-points, spin-polarised): from 15 s (bands at 1 k-point) to 1.9 min (bands at 320 k-points) on 16 vCPUs (Intel Xeon), summing to 6.3 min.", "BoltzTraP2, band interpolation and Boltzmann transport (20 atoms, 12 bands, 175 irreducible k-points): 5 s on 4 vCPUs (Intel Xeon).", "Together these used 1.7 vCPU-hours."]}}